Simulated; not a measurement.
{"formula": "Sr3Al2P4", "space_group": "C2/c", "property": "electric field gradients and quadrupole couplings", "method": {"name": "r²SCAN", "program": "dft", "known_error": "In our tests on 74 crystals, 83 quadrupole couplings of various elements lay typically 10% from the measured ones, and within 25% four times in five, though small ones can be far off."}, "notes": ["The gradients are for atoms at rest. Vzz is the tensor's principal value of largest size. A coupling is the size of eQVzz/h, for the isotope's tabulated quadrupole moment Q (Stone, IAEA, INDC(NDS)-0833, 2021). A site's number counts its element's sites in the structure's order.", "The remaining notes are on the crystal's structure and ground state.", "The gap in r²SCAN is typically 20 to 30% too narrow, by our tests."], "caution": "The crystal's structure or ground state is in some doubt; see the notes after the results.", "values": {"sites": {"Sr1": {"Vzz_1e21_V_per_m2": -3.13, "asymmetry": 0.64, "isotope": "87Sr", "quadrupole_coupling_size_MHz": 23.1, "highest_NQR_line_MHz": 3.72}, "Sr2": {"Vzz_1e21_V_per_m2": 4.21, "asymmetry": 0.45, "isotope": "87Sr", "quadrupole_coupling_size_MHz": 31.1, "highest_NQR_line_MHz": 5.09}, "Al": {"Vzz_1e21_V_per_m2": 0.47, "asymmetry": 0.61, "Vzz_axis": "at 69° to its shortest bond (to P)", "isotope": "27Al", "quadrupole_coupling_size_MHz": 1.65, "highest_NQR_line_MHz": 0.465}, "P1": {"Vzz_1e21_V_per_m2": -2.39, "asymmetry": 0.37}, "P2": {"Vzz_1e21_V_per_m2": 3.62, "asymmetry": 0.65}}}, "structure": {"cell": {"a": 13.198, "b": 10.184, "c": 6.682, "beta": 91.23}, "sites": [["Sr", "4e", 0, 0.0983, 0.25], ["Sr", "8f", 0.1225, 0.3692, 0.5427], ["Al", "8f", 0.2051, 0.1231, 0.9197], ["P", "8f", 0.1186, 0.3224, 0.0238], ["P", "8f", 0.1609, 0.0789, 0.579]], "relaxed_in": "r²SCAN", "starting_structure": "a calculated one from the Materials Project"}, "ground_state": {"method": "r²SCAN", "program": "dft", "energy_above_hull_meV_per_atom": 0, "magnetic_order": "none"}, "notes_on_the_results": {"notes": ["By Löwdin's projections, Al's p orbital along the axis of Vzz holds 0.61 electrons, and the two across it 0.60 each on average. These counts move charge from anions to cations, so they compare only between sites with like neighbours, and to about 0.03 electron. So small an imbalance says little about the gradient.", "The remaining notes are on the crystal's structure and ground state.", "Learned potentials relaxed some other structures of this formula and put them higher, and DFT didn't calculate them, so one may still be lower."]}, "run_times": {"this_property": ["r²SCAN single point with electric field gradients (18 atoms, 90 k-points): 5 s on 16 vCPUs (AMD EPYC).", "r²SCAN single point (18 atoms, 90 k-points): 10 s on 16 vCPUs (AMD EPYC).", "Together these used 4.0 vCPU-minutes."]}}